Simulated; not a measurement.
{"step": "Mo((CH3)3CN)2* → Mo(CH3C(CH2)(CH3)N)((CH3)3CN)* + H*", "face": "Mo(110)", "about": "Part of a network of reactions for the thermal atomic layer deposition of Mo on itself. The slab was cut from the crystal at rev-vdW-DF2's lattice (a = 3.149 Å), and is 6.7 Å thick, with its lowest 50% of atoms held. In rev-vdW-DF2's tests of this slab with Cl, CO and an adatom, a finer k-mesh than the energies' moved an energy of adsorption by up to 0.03 eV (1.5%), a wider cell (where the site was the same) by 0.02 eV (0.8%), and more held layers by 0.02 eV (0.9%), where the percentages are of those energies' mean size. ", "method": "Plane-wave PAW DFT in our DFT code. rev-vdW-DF2 made the structures and vibrations, from starts that learned potentials proposed, and r²SCAN+rVV10, optB88-vdW and RPBE are single points on those structures. optB88-vdW is close kin to rev-vdW-DF2, so their agreement shows little, and RPBE has no dispersion, so it binds large fragments too weakly. A star marks what is adsorbed. Each fragment is alone in its cell on a clean face, where a film that grows is crowded and rough. Energies are electronic, with no zero-point energy unless they say so. The slab is Mo100, with its lowest 50 atoms held, in a cell of 1.75 nm² by 25 Å, with a dipole correction. Its k-mesh is 2×2 shifted for structures and 3×3 for energies, which are extrapolated from a Gaussian smearing of 0.2 eV. Each energy had a search for lower electronic states. rev-vdW-DF2's also tested for a magnet, and the other methods have spin only where it found one. Wavenumbers are with the slab held still, so by the reduced mass the stretch of a bond to one of its atoms is too low, by up to about half where that atom is much the lighter. Reactants and products are each at their lowest found, and apart, from runs that aren't among those timed here. Atoms count as bonded within 1.22 times the sum of their covalent radii plus 0.1 Å, and hollows of different stacking aren't told apart.", "search": "The learned potential PET-MAD began 18 scans and 40 guesses with the bonds half made, and refined the lowest, which it also tried at 24 other places. Another learned potential climbed from 32 copies of the lowest tops. DFT tried 4 of the lowest paths, and a lower one may exist. Moves between sites and conformers are taken to be faster than the step. One calculator jumped between all these structures, which is the likely cause of any warning on its trajectory's energy.", "known_errors": ["Against 15 barriers of small molecules on Ru, Rh, Ir and NiAl, derived from measurements (three are those of functionals that match molecular beams, one of them RPBE), the mean absolute error was 0.41 eV (46% of the mean size) in rev-vdW-DF2, 0.50 (55%) in r²SCAN+rVV10, 0.35 (39%) in optB88-vdW and 0.16 (18%) in RPBE. On average rev-vdW-DF2 put the 7 from the gas 0.56 eV (77%) too low, the 5 splittings on the surface 0.29 eV (31%) too low and the 3 recombinations 0.28 eV (22%) too high. In rev-vdW-DF2, 29 differences between them of over 0.2 eV (0.87 on average) were 58% off, and 86% had the right sign. So rev-vdW-DF2 missed our pass mark (0.2 eV and 25%, with differences under 50% off and 85% right in sign). RPBE met it. Trends between faces are barely tested. No measured case had a halogen, a precursor or a large ligand, or was on Mo or a silicide.", "In all 26 whole reactions that were checked against tabulated enthalpies (of metal halides, carbonyls and RuO₄), all four methods put the way from the gaseous precursor to the film too far uphill, by a mean 1.6 to 1.9 eV a molecule (47% to 57% of the mean size). Their spread doesn't show this error, and how it's shared among the steps is unknown.", "A random 162 steps were searched again on PET-MAD alone, about three times as hard and from another seed. In rev-vdW-DF2 its top was over 0.1 eV lower (about 14% of a typical barrier) in 24, and that much higher in 11. Only 10 of the lower ones were converged saddles that lead to the products, and those were at most 0.5 eV lower.", "As a test of the program alone, VASP made r²SCAN+rVV10 single points on the same structures for 1099 steps of smaller fragments without spin. Its barriers differed from our DFT code's by a mean 0.004 eV (0.6% of their mean size), and by at most 0.03."], "outcome": "The top is a saddle that was converged on DFT's forces, with a negative curvature along its mode. DFT relaxations from its two sides gave the structures before and after it. Those could stop at 0.05 eV/Å, so either may be a shelf and no true minimum.", "top_above_the_reactants_eV": {"rev-vdW-DF2": 0.64, "r²SCAN+rVV10": 0.65, "optB88-vdW": 0.74, "RPBE": 0.79, "range": "0.15 eV, 21% of their mean size (0.10 eV without RPBE)"}, "reaction_energy_eV": {"rev-vdW-DF2": -0.7, "r²SCAN+rVV10": -0.75, "optB88-vdW": -0.62, "RPBE": -0.53, "range": "0.22 eV, 34% of their mean size (0.13 eV without RPBE)", "signs": "agree"}, "rates": {"about": "By transition-state theory, at kT/h over the highest in free energy of the top and the two sides, with no tunnelling, diffusion or count of equivalent paths. Where two fragments meet, a constant is per site, and is to be multiplied by both coverages. The adsorbate's atoms vibrate harmonically on a rigid slab, with imaginary modes and those under 50 cm⁻¹ raised to that, which understates the entropy of what is loosely bound.", "°C": [200, 300, 400], "forward": {"rev-vdW-DF2_zero_point_change_to_the_top_eV": -0.16, "rev-vdW-DF2_prefactor_over_the_top_at_300_°C_per_s": "2.1e+12", "log10_rate_constant_per_s": {"rev-vdW-DF2": [7.2, 8.1, 8.8], "r²SCAN+rVV10": [7.1, 8.0, 8.7], "optB88-vdW": [6.1, 7.2, 8.0], "RPBE": [5.6, 6.8, 7.6], "range": [1.6, 1.3, 1.2], "range_without_RPBE": [1.1, 0.9, 0.8]}}, "backward": {"rev-vdW-DF2_zero_point_change_to_the_top_eV": -0.02, "rev-vdW-DF2_prefactor_over_the_top_at_300_°C_per_s": "1.1e+13", "log10_rate_constant_per_s": {"rev-vdW-DF2": [-1.1, 1.4, 3.2], "r²SCAN+rVV10": [-1.8, 0.9, 2.7], "optB88-vdW": [-1.4, 1.2, 3.0], "RPBE": [-0.9, 1.6, 3.3], "range": [0.9, 0.7, 0.6], "range_without_RPBE": [0.7, 0.5, 0.5]}}}, "in_rev-vdW-DF2": {"apart": {"Mo((CH3)3CN)2*": "Mo to 4 Mo; N to 3 Mo (×2)", "Mo(CH3C(CH2)(CH3)N)((CH3)3CN)*": "Mo to 4 Mo; C to 2 Mo; H to 1 Mo; N to 3 Mo (×2)", "H*": "H to 3 Mo"}, "along_the_path": {"before": {"eV_against_the_top_on_the_structures_mesh": -0.65, "parting_C25–H27_Å": 1.1, "bonded": "Mo to 4 Mo; N to 3 Mo (×2)"}, "top": {"eV_against_the_top_on_the_structures_mesh": 0.0, "parting_C25–H27_Å": 1.46, "bonded": "Mo to 4 Mo; N to 3 Mo (×2); C to 2 Mo; H to 3 Mo"}, "after": {"eV_against_the_top_on_the_structures_mesh": -1.36, "parting_C25–H27_Å": 3.28, "bonded": "Mo to 4 Mo; N to 3 Mo (×2); C to 2 Mo; H to 3 Mo; H to 1 Mo"}}, "at_the_top": {"bonds_to_the_slab_Å": {"Mo1–Mo(s)": [2.39, 2.53, 2.83, 2.94], "N15–Mo(s)": [2.06, 2.12, 2.14], "C25–Mo(s)": [2.51, 2.63], "H27–Mo(s)": [1.93, 2.03, 2.09], "N29–Mo(s)": [2.12, 2.16, 2.33]}, "own_bonds_Å": {"C2–C6": 1.54, "Mo1–C7": 2.52, "C6–C7": 1.54, "Mo1–H8": 2.13, "Mo1–H10": 2.14, "C6–C11": 1.53, "C6–N15": 1.48, "C16–C20": 1.54, "C20–C21": 1.53, "C20–C25": 1.54, "Mo1–N29": 2.09, "C20–N29": 1.49}, "bader_charge_e": -1.92, "bader_charges_e": {"Mo1": 0.38, "C2": 0.0, "C6": 0.36, "C7": -0.08, "C11": 0.01, "N15": -1.21, "C16": -0.01, "C20": 0.34, "C21": 0.01, "C25": -0.25, "N29": -1.25}, "work_function_eV": {"clean": 4.84, "with_it": 3.77}, "d_band_centre_of_the_bonded_atoms_when_clean_eV": -0.2, "largest_move_of_a_slab_atom_Å": 0.2, "wavenumbers_cm-1": "780i 68 88 88 103 116 132 150 169 208 212 218 224 237 241 259 267 276 305 330 332 378 390 406 462 487 488 521 527 543 555 687 770 789 798 871 880 897 906 920 931 964 967 981 1020 1040 1098 1128 1139 1165 1183 1219 1222 1258 1332 1337 1338 1355 1358 1360 1390 1405 1414 1414 1422 1427 1432 1434 1436 1510 2606 2671 2734 2824 2908 2915 2916 2956 2977 2981 2984 2986 2991 2995 3000 3002 3006", "structure_Å": "Mo1 0.00 0.00 1.91; C2 -4.41 -0.59 3.35; H3 -4.14 -1.60 2.99; H4 -5.41 -0.34 2.94; H5 -4.48 -0.61 4.45; C6 -3.39 0.46 2.89; C7 -2.00 0.07 3.43; H8 -1.68 -0.87 2.89; H9 -2.00 -0.18 4.50; H10 -1.32 0.95 3.30; C11 -3.77 1.84 3.44; H12 -4.76 2.14 3.07; H13 -3.80 1.82 4.55; H14 -3.05 2.60 3.12; N15 -3.31 0.50 1.41; C16 2.38 -0.78 3.69; H17 1.33 -0.64 4.01; H18 2.45 -1.76 3.19; H19 2.99 -0.80 4.60; C20 2.84 0.35 2.75; C21 2.71 1.70 3.47; H22 3.27 1.69 4.42; H23 1.65 1.92 3.69; H24 3.09 2.52 2.84; C25 4.28 0.12 2.29; H26 5.03 0.56 2.96; H27 5.11 0.52 1.16; H28 4.50 -0.99 2.27; N29 2.02 0.32 1.50; Mo(s) -0.80 -1.25 0.03; Mo(s) -1.78 1.36 0.17; Mo(s) 1.93 -1.24 0.08; Mo(s) 0.91 1.47 0.06; Mo(s) -3.54 -1.14 0.09; Mo(s) -4.53 1.45 0.05; Mo(s) 4.72 -1.22 0.06; Mo(s) 3.65 1.31 0.17; Mo(s) 6.47 1.41 -0.06"}}, "notes": ["Whatever has over nine atoms other than H is in a wider cell than the rest. Each energy is taken against its own cell's clean slab."], "doubts": ["Some of these results are doubtful; see the notes after them."], "notes_on_the_results": {"doubts": ["Mo((CH3)3CN)2* has a ligand that touches its Mo only by another atom than the usual N, which is 3.46 Å away.", "Mo(CH3C(CH2)(CH3)N)((CH3)3CN)* has a ligand that touches its Mo only by another atom than the usual N, which is 3.43 Å away."]}, "run_times": ["a search for a fragment's poses with the learned potential PET-MAD (129 atoms): 545 s on 16 vCPUs (AMD EPYC).", "a search for a step's saddles with the learned potential PET-MAD (129 atoms): 1,491 s on 16 vCPUs (AMD EPYC).", "rev-vdW-DF2 search for a saddle and its ends in our DFT code, with the learned potential PET-MAD choosing the steps, 2 runs (129 atoms): 1,125 to 1,724 s each on 16 vCPUs (AMD EPYC).", "rev-vdW-DF2 relaxation of a slab in our DFT code (100 atoms): 112 s on 16 vCPUs (AMD EPYC).", "rev-vdW-DF2 single point on a slab in our DFT code, with a search for lower electronic states, 3 runs (100 to 129 atoms): 64 to 610 s each on 16 vCPUs (AMD EPYC).", "r²SCAN+rVV10 single point on a slab in our DFT code, with a search for lower electronic states, 2 runs (100 to 129 atoms): 253 to 293 s each on 16 vCPUs (AMD EPYC).", "optB88-vdW single point on a slab in our DFT code, with a search for lower electronic states, 2 runs (100 to 129 atoms): 78 to 99 s each on 16 vCPUs (AMD EPYC).", "RPBE single point on a slab in our DFT code, with a search for lower electronic states, 2 runs (100 to 129 atoms): 63 to 81 s each on 16 vCPUs (AMD EPYC).", "searches for saddles and their ends with a learned potential, and not DFT (129 atoms): 20 s on one shared H100.", "rev-vdW-DF2 force constants of an adsorbate by finite differences in our DFT code, 5 runs (129 atoms): 1,066 to 1,686 s each on 16 vCPUs (AMD EPYC)."]}